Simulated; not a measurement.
{"formula": "Ba12In3O4", "space_group": "Im-3", "property": "vacancy", "of": {"defect": "Ba vacancy", "charge": 0}, "method": {"name": "r²SCAN+rVV10 supercell, relaxed in a fixed cell", "program": "dft", "known_error": "In 25 pure metals the vacancy's energy was 0.3 eV from the measured one on average and up to 1.1 eV off; no alloy or metallic compound was checked, and of magnetic compounds only two oxides, whose O vacancies were 0.3 and 0.9 eV too high."}, "structure": {"cell": {"a": 10.962}, "sites": [["Ba", "24g", 0, 0.2431, 0.2658], ["In", "6b", 0, 0.5, 0.5], ["O", "8c", 0.25, 0.25, 0.25]], "relaxed_in": "r²SCAN+rVV10", "starting_structure": "a calculated one from the Alexandria database"}, "values": {"formation_energy_with_its_atom_put_in_its_element_eV": null, "element_as": null, "change_of_net_moment_muB": null}, "ground_state": {"method": "r²SCAN+rVV10", "program": "dft", "energy_above_hull_meV_per_atom": 20, "magnetic_order": "none"}, "notes_on_the_results": {"notes": ["Its energy isn't settled. Of the 43 atoms over 5.1 Å away, it moves 8 by more than the 0.5 Å that is allowed. The largest such move is Ba's 0.57 Å, so the supercell may be too small for it, or the crystal unstable. The crystal itself has a lower form, into which the defect lets it relax. With the atom put back, the supercell of 57 atoms relaxes to 5 meV per atom under the crystal, or 0.29 eV in all. There Ba has moved furthest, by 0.60 Å, and to within 0.1 Å the space group is Immm. In a metal, so small a gain may come from the sampling of k-points. In a supercell of 57 atoms that repeats every 11.0 Å, the calculation gave 1.15 eV for the vacancy, against bcc Ba (space group Im-3m). The vacancy is set against the supercell relaxed without it, which lies 0.29 eV under the undistorted crystal. A lone vacancy's energy in this crystal may be very different, so nothing here counts as a value. A learned potential (PET-OMat) finds the crystal itself ready to distort, as DFT does, so DFT started from the undistorted crystal. Other minima weren't looked for, and one may be lower."]}, "run_times": {"this_property": ["The learned potential PET-OMat, relaxations of a supercell with a vacancy (56 atoms, 1 defect position): 74 s on 16 vCPUs (AMD EPYC).", "r²SCAN+rVV10 relaxation in a fixed cell, 2 runs (9 k-points): 1.9 min (57 atoms, 7 steps) and 2.6 min (56 atoms, 9 steps) on 16 vCPUs (Intel Xeon).", "r²SCAN+rVV10 single point, 3 runs: from 14 s (19 atoms, 6×6×6 k-mesh) to 5.8 min (57 atoms, 72 k-points) on 16 vCPUs (Intel Xeon), summing to 9.8 min.", "r²SCAN+rVV10 single point (19 atoms, 3×3×3 k-mesh): 17 s on 4 vCPUs (Intel Xeon Platinum 8375C).", "Together these used 4.2 vCPU-hours.", "Its runs, timed or not, include those on the perfect crystal, but not any shared ones behind its element's energy."]}}